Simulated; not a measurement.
{"formula": "ScTiZn2", "space_group": "P4/mmm", "property": "relaxed structure and formation energy", "method": {"name": "r²SCAN", "program": "dft", "known_error": "On alloys and other crystals with few anions or none in our tests, it missed measured formation enthalpies by 0.05 eV per atom and volumes by 1.5% on average. Its competing phases and elements may have used any of our builds. Put on one zero, their energies agreed within 0.13 meV per atom in nine of ten, but about one magnetic run in fifty ended in another state."}, "notes": ["A learned potential took the relaxation's first steps, and DFT finished it. No distortion of lower symmetry was looked for, except any that an order of spins or orbitals brings, so the crystal may be unstable against one.", "The hull is built from a list of measured and predicted phases of these elements, in the same method. Most of those were relaxed by a learned potential and then loosely by DFT, which in a few left the potential's cell as it was.", "In our tests the cohesive energies of 22 transition metals missed by 0.4 eV per atom on average, and a compound carries its elements' errors in proportion.", "The states at the Fermi level are averaged over about 0.1 eV.", "The formation energy is relative to hcp Sc (ferromagnetic in r²SCAN, unlike the real metal; the moments lower that metal by about 40 meV per Sc atom), ω-Ti (lower in r²SCAN than its usual form) and hcp Zn.", "Our list of phases has no other structure of this formula, so none was compared.", "r²SCAN can give a metal moments that are too large, or that the real one lacks, and can choose the wrong order."], "caution": "Some of these results are doubtful; see the notes after them.", "values": {"formation_energy_eV_per_atom": -0.306, "energy_above_hull_meV_per_atom": 29, "cohesive_energy_eV_per_atom": 3.22, "band_gap_eV": 0.0, "states_at_fermi_level_per_eV_per_atom": 0.46, "unenhanced_sommerfeld_coefficient_mJ_per_K2_per_mol_of_atoms": 1.1, "density_g_per_cm3": 5.5, "volume_Å3_per_atom": 16.89, "magnetic_order": "antiferromagnetic", "kind_of_order_is_decided_in_this_method": true, "net_moment_μB_per_formula_unit": 0.0, "dimensions_of_bonding": 3, "is_polar": false, "nearest_neighbours_Å": {"Ti–Zn": 2.74, "Sc–Zn": 2.87}, "neighbours": {"Sc": "8 Zn at 2.87 Å, 2 Ti at 3.16 Å and 4 Sc at 3.27 Å", "Ti": "8 Zn at 2.74 Å, 2 Sc at 3.16 Å and 4 Ti at 3.27 Å", "Zn": "4 Ti at 2.74 Å, 4 Sc at 2.87 Å and 5 Zn (1 at 2.93 and 4 at 3.27 Å)"}, "lowest_mixture_of_other_formulas": [{"formula": "ScZn", "space_group": "Pm-3m", "share_of_atoms": 0.5, "formation_energy_eV_per_atom": -0.407, "structure_is_from": "the Materials Project"}, {"formula": "TiZn", "space_group": "P4/mmm", "share_of_atoms": 0.5, "formation_energy_eV_per_atom": -0.263, "structure_is_by_analogy": true}], "energy_above_that_mixture_meV_per_atom": 29}, "structure": {"cell": {"a": 3.271, "c": 6.312}, "sites": [["Sc", "1a", 0, 0, 0], ["Ti", "1b", 0, 0, 0.5], ["Zn", "2h", 0.5, 0.5, 0.2683]], "relaxed_in": "r²SCAN", "before_relaxation": {"source": "a calculated one from the Alexandria database", "space_group": "P4/mmm", "cell": {"a": 3.249, "c": 6.486}, "sites": [["Sc", "1a", 0, 0, 0], ["Ti", "1b", 0, 0, 0.5], ["Zn", "2h", 0.5, 0.5, 0.269]]}}, "notes_on_the_results": {"notes": ["In its magnetic order, a distortion strains the crystal by up to 0.6%, which is averaged out in the structure that is given."]}, "run_times": {"relaxation_and_ground_state": ["The learned potential PET-MAD, first guess at the structure, which DFT may not use (4 atoms): 15 s on 4 vCPUs (AMD EPYC).", "r²SCAN single point, 11 runs: from 4 s (4 atoms, 648 k-points, light settings) to 23 s (8 atoms, 400 k-points, spin-polarised, light settings) on 4 vCPUs (AMD EPYC), summing to 2.3 min.", "r²SCAN single point (8 atoms, 1,600 k-points, spin-polarised): 20 s on 16 vCPUs (AMD EPYC).", "r²SCAN relaxation (4 atoms, 512 k-points, spin-polarised, 6 steps): 18 s on 4 vCPUs (AMD EPYC).", "r²SCAN relaxation, 3 runs (spin-polarised): from 11 s (8 atoms, 256 k-points, 4 steps) to 19 s (4 atoms, 3,150 k-points, 5 steps) on 16 vCPUs (AMD EPYC), summing to 48 s.", "r²SCAN single point with band energies (8 atoms, 1,600 k-points, bands at 300 k-points, spin-polarised): 22 s on 16 vCPUs (AMD EPYC).", "Together these used 35 vCPU-minutes."]}}